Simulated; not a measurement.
{"formula": "SiS2", "space_group": "Ibam", "property": "point defect", "of": {"defect": "interstitial S"}, "method": {"name": "r²SCAN+rVV10 supercell at one k-point, searched from several starting structures in PBEsol, corrected for its size, and set against HSE06's band edges", "program": "VASP 6.6.1, with our DFT code for the band edges and the permittivity, and pydefect 0.10.1 for the correction", "known_error": "This sort of defect wasn't checked systematically, but donors' levels deeper than 0.1 eV were 0.4 eV from measured ones on average, and anion vacancies' 0.6 eV; formation energies were 0.5 eV off for Schottky and Frenkel pairs, nearly all in halides, and a like calculation of neutral oxygen vacancies was 0.8 eV off."}, "notes": ["Charges from +2 to −2 were calculated, in a supercell of 48 atoms whose images lie 11.0 Å apart. There, at one mean-value k-point, away from Γ, VASP relaxed 18 defect structures with PBEsol, and then, with r²SCAN+rVV10, the best at each charge that the defect held. A relaxation stops, often at its first step in the second functional, once it is predicted to gain under 4 meV more in the first or 8 meV in the second, and that gain is counted. One that runs out of steps may have up to 50 meV left. The size correction (after Kumagai and Oba) uses a static permittivity of 3.7 to 7.7 by axis.", "Each charge's spin was chosen in PBEsol, at a k-point that splits degenerate levels, so a higher one may be the true one. Only the nearest neighbours are listed, so longer bonds may be left out.", "The remaining notes are on the crystal's structure and ground state.", "The crystal lies 7 meV per atom above another structure of this formula, one from the Materials Project in space group P2_1/c, whose strongest bonds, judged by their lengths, form layers.", "A real form can lie above another if it is made at high pressure or temperature. DFT can also misrank two forms, as r²SCAN puts rutile above anatase, and hcp Co above bcc.", "The gap in r²SCAN+rVV10 is typically 20 to 30% too narrow, by our tests."], "caution": "Some of these results are doubtful; see the notes after them.", "structure": {"cell": {"a": 5.537, "b": 9.543, "c": 5.524}, "sites": [["Si", "4a", 0, 0, 0.25], ["S", "8j", 0.211, 0.1184, 0]], "relaxed_in": "r²SCAN+rVV10", "starting_structure": "a measured one from the Crystallography Open Database"}, "values": {"stable_charges": null, "transition_levels": null, "formation_energy_with_fermi_level_at_valence_band_top_eV": null, "formation_energy_with_fermi_level_in_mid_gap_eV": null}, "ground_state": {"method": "r²SCAN+rVV10", "program": "our DFT code", "energy_above_hull_meV_per_atom": 7, "magnetic_order": "none"}, "notes_on_the_results": {"notes": ["The band edges are HSE06's, by our DFT code, 3.8 eV apart. Aligned by the mean electrostatic potential, HSE06's valence-band top lies 0.45 eV below r²SCAN+rVV10's, and its conduction-band bottom 0.29 eV above r²SCAN+rVV10's, whose gap is 3.10 eV with the supercell's settings. Unless it is said below, a deep level stays put while those edges move, so its depth changes by that edge's shift.", "The defect's levels aren't settled, since at a charge of 0, −1 and −2 the whole cell rearranged. Started from the same rearrangement, the perfect supercell gains nothing that matters in PBEsol, so the rearrangement is the defect's own, and reaches too far for this cell.", "The study goes on without counting those runs of the defect, so none of the numbers below is settled. That leaves no calculated state at a charge of −1 and −2, though one there may be stable. It may lie far lower, so any formation energy below may be far too high, and any charge beyond those that were calculated is a guess. As the Fermi level rises through the gap, the defect's charge goes from +1 to 0. (+1/0) lies 0.73 eV above the valence-band top and 3.11 eV below the conduction-band bottom.", "At a charge of 0, it has 1 S at 2.07 Å. At a charge of +1, with one unpaired electron and 61% of the atoms' spin on one S, it has 1 S at 2.01 Å.", "Formation energy, not settled: 1.80 eV with the Fermi level in mid-gap (1.07 eV at the valence-band top and 1.80 eV at the conduction-band bottom), under the conditions of growth that favour the defect most, with a chemical potential, counted from the element at 0 K, of 0.00 eV for S, in equilibrium with elemental S. Under the conditions that favour it least, it costs 1.12 eV more.", "At a charge of +1 the defect can capture an electron from the conduction-band bottom, which frees 3.11 eV. Its luminescence isn't settled, since its levels aren't, so these numbers are only for information. The atoms then move, by 5.1 amu^½ Å in mass-weighted distance, and give 0.56 eV to phonons, so the emission peaks at 2.55 eV. Of that relaxation, 0.10 eV is the correction for the cell's size, mostly for the ions' polarisation beyond it. The motion and its forces are only those within the cell. By the forces that set off that motion, the phonons' mean energy is 34 meV, and so the Huang–Rhys factor is 17. That makes the band 0.32 eV wide at half its height in the cold, and 0.43 eV at 300 K. The two states' parabolas cross 2.9 eV up, which is the classical barrier to capture without light. Any error in HSE06's gap passes into these energies.", "At a charge of +2, 0, −1 and −2 at least one starting structure didn't settle, or rearranged the whole cell, and is left out.", "These further numbers aren't settled. States at a charge of 0, −1 and −2 aren't counted, since the whole cell rearranged. If they are counted, then by r²SCAN+rVV10's own states, at +2, +1, 0, −1 and −2, (0/−1) lies 0.42 eV below the conduction-band bottom, and (−1/−2) lies 0.07 eV below the conduction-band bottom. The formation energy in mid-gap is then 0.80 eV, under the conditions of growth that favour the defect most."]}, "run_times": {"this_property": ["Our DFT code, r²SCAN single point, 2 runs (6 atoms): 6 s (72 k-points) and 8 s (245 k-points) on 4 vCPUs (AMD EPYC).", "Our DFT code, r²SCAN single point with band energies, 3 runs (6 atoms): from 6 s (72 k-points, bands at 18 k-points) to 11 s (72 k-points, bands at 97 k-points) on 4 vCPUs (AMD EPYC), summing to 24 s.", "Our DFT code, HSE06 single point with band energies (6 atoms, 32 k-points, bands at 2 k-points): 6 s on 16 vCPUs (AMD EPYC).", "Our DFT code, r²SCAN DFPT Γ-point phonons, permittivity and Born charges with their ground state (6 atoms, 72 k-points, further k-points of its own for the field's response): 10 s on 16 vCPUs (AMD EPYC).", "pydefect, finite-size charge corrections, 17 runs: 2 to 3 s each on 4 vCPUs, summing to 40 s.", "Its runs, timed or not, include those on the perfect crystal, and any on an element, but not those behind its hull of competing phases."]}}